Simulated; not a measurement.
{"formula": "KBaHg4", "space_group": "Imm2", "property": "orbital make-up of the electronic states", "method": {"name": "r²SCAN, with Löwdin's projections of the states", "program": "our DFT code", "known_error": "In our tests on 61 crystals, our DFT code and VASP agreed within 0.05 eV on a centre and 1 point on a share nine times in ten, but another choice of orbitals often changes a share by 10 to 60% of itself, and typically moves a centre by 0.1 eV, or by 0.3 for an early metal's d and 0.7 for a metal's p."}, "notes": ["Our DFT code projects the states on free atoms' orbitals, made orthogonal by Löwdin's method, and our own script averages over energy, so counts and shares are approximate.", "A shell's centre is the mean energy of the middle 80% of its filled states, over all its element's atoms, and its marks are the means around their 10% and 90% points. Its count includes its share of the bonds, so a formally empty shell has one too.", "Energies are from the Fermi level, and states are counted down to −17 eV. A shell may have gaps between its marks, so its centre is a mean and needn't be a level. Weight in a distant band can pull a mark far out, and the centre too.", "Densities of states are of both spins, and are converged to about 5%, except beside narrow peaks and in dips. Those at the Fermi level are averaged over about 0.1 eV, so beside a steep edge they take in its tail.", "The empty d shell of K isn't projected on, though those of Ca, Sr and Ba are. So the other atoms' figures take in part of that weight, and can read up to about a fifth higher than they would beside one of those three.", "The empty d shell of Ba is projected on for the shares, and not for the counts.", "The d shell of Ba is wide enough to take in part of the neighbours' states, so its weight at the Fermi level can be too high.", "These states are calculated without spin–orbit coupling, which would split Ba 5p and Hg 5d."], "caution": "Some of these results are doubtful; see the notes after them.", "structure": {"cell": {"a": 5.352, "b": 7.99, "c": 8.758}, "sites": [["K", "2a", 0, 0, 0], ["Ba", "2b", 0, 0.5, 0.088], ["Hg", "4d", 0, 0.1911, 0.3784], ["Hg", "4d", 0, 0.2996, 0.7098]], "relaxed_in": "r²SCAN", "starting_structure": "a calculated one from the Open Quantum Materials Database"}, "values": {"filled_shells": {"K 3p": {"electrons_per_atom": 6.0, "centre_eV": -15.29, "lower_mark_eV": -15.4, "upper_mark_eV": -15.2}, "Ba 5p": {"electrons_per_atom": 6.0, "centre_eV": -14.5, "lower_mark_eV": -14.5, "upper_mark_eV": -14.4}, "Hg 5d": {"electrons_per_atom": 10.0, "centre_eV": -7.54, "lower_mark_eV": -8.1, "upper_mark_eV": -6.9}}, "states_at_the_fermi_level_per_eV_per_atom": 0.66, "mean_states_per_eV_per_atom_in_ranges_from_the_fermi_level": {"−1.5 to 0 eV": 0.37, "−0.3 to 0 eV": 0.63, "0 to 0.3 eV": 0.62, "0 to 1.5 eV": 0.51}, "shares_at_the_fermi_level_percent": {"Ba 5d": 34, "Hg 5d": 1, "the rest": 65}, "states_at_the_fermi_level_per_eV_per_atom_of_its_element": {"Ba 5d": 1.35, "Hg 5d": 0.008}}, "ground_state": {"method": "r²SCAN", "program": "our DFT code", "energy_above_hull_meV_per_atom": 7, "magnetic_order": "none"}, "notes_on_the_results": {"notes": ["Within 1.5 eV of the Fermi level the density of states, per eV and atom and averaged over about 0.1 eV, is highest (0.73) at −0.30 eV. It stays above half of that from −0.58 to +1.23 eV. Within 1.5 eV of the Fermi level it is lowest (0.19) at the lower end of that range.", "The rest of the states lies in shells that aren't named, such as most elements' outer s, or in no orbital, as between the atoms. At the Fermi level it is so large that the named shells are a poor description. Most metals' empty p shells aren't projected on, so their neighbours' counts and shares take in part of that weight."]}, "run_times": {"this_property": ["Our DFT code, r²SCAN single point with density of states, 2 runs (6 atoms, 8×8×8 k-mesh, 15×15×15 k-mesh for the density of states): 69 to 90 s each on 16 vCPUs (Intel Xeon).", "Of these, the runs added for the analysis of the shells (methods run: r²SCAN) used 24 vCPU-minutes.", "Of these, the runs added for the analysis of the Fermi level (methods run: r²SCAN) used 18 vCPU-minutes.", "A calculation may also rest on runs that weren't added for it."]}}